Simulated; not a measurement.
{"formula": "La3AlO", "space_group": "Pm-3m", "property": "orbital make-up of the electronic states", "method": {"name": "r²SCAN+rVV10, with Löwdin's projections of the states", "program": "our DFT code", "known_error": "In our tests on 61 crystals, our DFT code and VASP agreed within 0.05 eV on a centre and 1 point on a share nine times in ten, but another choice of orbitals often changes a share by 10 to 60% of itself, and typically moves a centre by 0.1 eV, or by 0.3 for an early metal's d and 0.7 for a metal's p."}, "notes": ["Our DFT code projects the states on free atoms' orbitals, made orthogonal by Löwdin's method, and our own script averages over energy, so counts and shares are approximate.", "A shell's centre is the mean energy of the middle 80% of its filled states, over all its element's atoms, and its marks are the means around their 10% and 90% points. Its count includes its share of the bonds, so a formally empty shell has one too.", "What a shell has below the lowest energy that is counted, as in the 2s bands of N, O and F, is left out, so its count can be short.", "Energies are from the Fermi level, and states are counted down to −12 eV. A shell may have gaps between its marks, so its centre is a mean and needn't be a level. Weight in a distant band can pull a mark far out, and the centre too.", "Densities of states are of both spins, and are converged to about 5%, except beside narrow peaks and in dips. Those at the Fermi level are averaged over about 0.1 eV, so beside a steep edge they take in its tail.", "The rest of the states lies in shells that aren't named, such as most elements' outer s, or in no orbital, as between the atoms. Most metals' empty p shells aren't projected on, so their neighbours' counts and shares take in part of that weight.", "The d shell of La is wide enough to take in part of the neighbours' states, so its weight in the filled states and at the Fermi level can be too high.", "The f shell of La is empty in the free atom, so its count is mixed in from other states, and its weight in the filled states and at the Fermi level depends much on the projection."], "structure": {"cell": {"a": 5.018}, "sites": [["La", "3c", 0, 0.5, 0.5], ["Al", "1a", 0, 0, 0], ["O", "1b", 0.5, 0.5, 0.5]], "relaxed_in": "r²SCAN+rVV10", "starting_structure": "a calculated one from the Materials Project"}, "values": {"filled_shells": {"La 5d": {"electrons_per_atom": 2.0, "centre_eV": -1.8, "lower_mark_eV": -5.6, "upper_mark_eV": -0.3}, "La 4f": {"electrons_per_atom": 0.2, "centre_eV": -2.31, "lower_mark_eV": -5.6, "upper_mark_eV": -0.2}, "Al 3p": {"electrons_per_atom": 2.1, "centre_eV": -1.39, "lower_mark_eV": -2.1, "upper_mark_eV": -0.7}, "O 2p": {"electrons_per_atom": 4.6, "centre_eV": -5.51, "lower_mark_eV": -6.4, "upper_mark_eV": -4.7}}, "states_at_the_fermi_level_per_eV_per_atom": 0.48, "mean_states_per_eV_per_atom_in_ranges_from_the_fermi_level": {"−1.5 to 0 eV": 0.74, "−0.3 to 0 eV": 0.45, "0 to 0.3 eV": 0.76, "0 to 1.5 eV": 1.13}, "shares_at_the_fermi_level_percent": {"La 5d": 80, "La 4f": 12, "Al 3p": 3, "O 2p": 1, "the rest": 5}, "states_at_the_fermi_level_per_eV_per_atom_of_its_element": {"La 5d": 0.64, "La 4f": 0.093, "Al 3p": 0.068, "O 2p": 0.025}}, "ground_state": {"method": "r²SCAN+rVV10", "program": "our DFT code", "energy_above_hull_meV_per_atom": 0, "magnetic_order": "none"}, "notes_on_the_results": {"notes": ["Within 1.5 eV of the Fermi level the density of states, per eV and atom and averaged over about 0.1 eV, is highest (1.65) at +1.05 eV. Within 1.5 eV of the Fermi level it is lowest (0.45) at −0.15 eV."]}, "run_times": {"this_property": ["Our DFT code, r²SCAN+rVV10 single point with density of states (5 atoms, 7×7×7 k-mesh, 13×13×13 k-mesh for the density of states): 12 s on 4 vCPUs (AMD EPYC)."]}}